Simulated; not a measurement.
{"formula": "Sc2CoNi3", "space_group": "R-3m", "property": "magnetic moments under pressure", "method": {"name": "r²SCAN, from cells of slightly less and more volume with the shape and atoms relaxed, at 0 K", "program": "dft", "known_error": "In our tests of r²SCAN on three strongly magnetic metals, the net moment's fall with pressure was within 12% of the measured one in two of them, but three times too small in YFe₂, and in 29 crystals whose d ln m/d ln V was 1 or more, another meta-GGA found no magnetic order in half, and typically differed by a factor of two in the rest."}, "notes": ["The remaining notes are on the crystal's structure and ground state.", "r²SCAN puts the magnetic metals Cr, Fe and Co too low in energy beside many of their compounds, so one that has been made can seem unstable, most of all where that element is among its competing phases.", "r²SCAN can give a metal moments that are too large, or that the real one lacks, and can choose the wrong order."], "structure": {"cell": {"a": 4.867, "c": 11.837}, "sites": [["Sc", "6c", 0, 0, 0.3747], ["Co", "3a", 0, 0, 0], ["Ni", "9d", 0.5, 0, 0.5]], "relaxed_in": "r²SCAN", "starting_structure": "a calculated one from the Alexandria database"}, "values": {"log_moment_slope_with_log_volume": 2.65, "hydrostatic_bulk_modulus_GPa": 142}, "ground_state": {"method": "r²SCAN", "program": "dft", "energy_above_hull_meV_per_atom": 44, "magnetic_order": "ferromagnetic"}, "notes_on_the_results": {"notes": ["With 2% less and more volume (steps of 0.02 in ln V), and the shape and atoms relaxed, in the same magnetic order, the pressure changes by +2.94 and −2.74 GPa, which is a bulk modulus of 142 GPa. Each 1% of volume changes a by 0.36% and c by 0.28%.", "The integral of the spin density's size, which is 0.49 μB per atom, changes by −5.65% when squeezed and by +4.96% when stretched, so d ln m/d ln V is 2.65. The net moment changes by −0.050 and +0.040 μB per formula unit."]}, "run_times": {"this_property": ["r²SCAN relaxation in a fixed cell, 5 runs (6 atoms, 10×10×10 k-mesh, spin-polarised): from 10 s (1 step) to 21 s (3 steps) on 16 vCPUs (AMD EPYC), summing to 71 s."]}}